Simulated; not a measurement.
{"formula": "LiNbF6", "space_group": "R-3", "property": "refractive index and optical absorption", "method": {"name": "r²SCAN by independent particles, moved to HSE06's gap, without excitons, local fields, phonons or spin–orbit coupling", "program": "dft", "known_error": "In our tests on 54 crystals with direct gaps over 1.2 eV, it missed the refractive index measured below the gap by 3% on average, while Abbe numbers were about a quarter too high, and absorption near the edge was often only half the measured."}, "notes": ["The onsets share the error of HSE06's gap. We have no test on such crystals, and in our tests on other compounds of early transition metals HSE06 was usually wider than the measured gap, mostly an edge of absorption, by 0.4 to 1.0 eV.", "The remaining notes are on the crystal's structure and ground state.", "The gap of a halide in r²SCAN is typically 25 to 35% too narrow, by our tests."], "structure": {"cell": {"a": 5.203, "c": 13.611}, "sites": [["Li", "3a", 0, 0, 0], ["Nb", "3b", 0, 0, 0.5], ["F", "18f", 0.0091, 0.4027, 0.2475]], "relaxed_in": "r²SCAN", "starting_structure": "a calculated one from the Materials Project"}, "values": {"refractive_index_at_long_wavelengths": 1.53, "electronic_permittivity": 2.36, "refractive_index_at_589_nm": 1.55, "birefringence_at_long_wavelengths": 0.001, "birefringence_at_589_nm": 0.001, "abbe_number": 53, "onset_of_direct_absorption_at_1_per_μm_eV": 7.66, "onset_above_band_gap_eV": 0.05, "onset_of_direct_absorption_at_10_per_μm_eV": 7.78, "direct_absorption_at_589_nm_per_μm": 0, "efficiency_of_an_ideal_solar_cell_0.5_μm_thick_by_direct_absorption_percent": 0.0}, "ground_state": {"method": "r²SCAN", "program": "dft", "energy_above_hull_meV_per_atom": 0, "magnetic_order": "none"}, "notes_on_the_results": {"notes": ["Every transition is moved up by 1.48 eV, which makes the least direct gap 7.66 eV, as in HSE06. The band gap in HSE06 is 7.61 eV, and without phonons nothing is absorbed between the two.", "The transition across r²SCAN's least direct gap, at Γ, is forbidden or nearly so: its Kane energy 2|p|²/m is under 0.01 eV. The first transition at that point whose mean Kane energy is 1 eV or more lies 0.34 eV higher.", "Up to 15 eV, the mean ε₂, smoothed, has peaks of 8.2 at 8.1 eV and 4.9 at 12.7 eV."]}, "run_times": {"this_property": ["HSE06 single point with band energies (8 atoms, 4×4×4 k-mesh, bands at 1 k-point): 10 s on 16 vCPUs (AMD EPYC).", "r²SCAN single point with independent-particle optics, 2 runs (8 atoms, 162 k-points): 4 s (1 k-point for the optics, 22 empty bands) and 4.6 min (31 empty bands) on 4 vCPUs (AMD EPYC).", "Together these used 21 vCPU-minutes."]}}